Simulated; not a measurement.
{"formula": "AlAs", "crystal": "AlAs", "space_group": "F-43m", "property": "how much a point defect lowers the lattice thermal conductivity", "of": {"defect": "Ta on Al's site", "site": "4a (0, 0, 0)", "charge": 2, "unpaired_electrons": 0, "guest's_distance_from_that_site_in_r²SCAN_Å": 0.01, "masses_amu": {"Ta": 180.9, "Al": 27.0}, "1e20_per_cm3_as_percent_of_the_atoms": 0.23}, "series": ["Defects on Al's site in AlAs, at a charge of +2, as scatterers of heat", "Ta on Al's site in AlAs, at each charge, as a scatterer of heat", "Ta on Al's site in different crystals, at a charge of +2, as a scatterer of heat"], "method": {"programs": "VASP 6.6.1 for the forces, phono3py 4.13 for three-phonon scattering and the Boltzmann equation, FourPhonon 1.3 for four-phonon scattering, and our own scripts for the sum over the three lowest branches, isotope scattering (by Tamura's formula), relaxations, force constants and T-matrix", "steps": ["The defect's spin and starting structure were taken from a separate search of ours in VASP, among several structures. By that search's energies in r²SCAN, set against HSE06's band edges, this is its stable charge for Fermi levels from 0 to 0.56 eV above the valence-band top, in a gap of 2.09 eV.", "It was relaxed in r²SCAN in supercells of 64 and 216 sites, and from r²SCAN's structure in HSE06 and in PBEsol in 64, each at that method's own lattice constants, in a uniform background charge. Since one k-point can distort a defect in the small supercell, r²SCAN relaxed it there with 4 symmetric ones, and the force that one alone then leaves was taken out of the other two methods' relaxations. Its distances and stretching constants are given for the large supercell in r²SCAN, and for the small one in the other two.", "In each of those, force constants were calculated for the guest and its first neighbours, and for any far-moved or spin-bearing atoms and their neighbours, by moves of ±0.02 Å, with symmetry used for equivalent atoms. In r²SCAN's small supercell that was done for the nearest 17 atoms, out to about the second neighbours, and every method takes the outer ones' part from there. HSE06 and PBEsol take the change from the small supercell to the large one from r²SCAN. Further out, to about 11 Å, the change in the force constants comes from the defect's strain and the pure crystal's third-order constants.", "Each phonon's rate of scattering is the T-matrix's, which holds to all orders for one defect in an endless crystal (after Mingo and others, 2010). It's averaged over the defect's orientations, multiplied by the concentration, and added to the phonon's other rates. A rate that is given for a frequency is a weighted mean over the phonons within about 12% of it, each scaled to it as the fourth power (or within about 20% and as the square, for the pure crystal's). So near a sharp resonance it can be far from the rate at that very frequency. Mass and bonds interfere, so their separate parts don't add up to the whole. A resonance here is a frequency at which one scattering channel's phase shift rises through an odd multiple of π/2, where that channel scatters as strongly as it can. It may be sharp or very broad, and is counted only if the shift goes on by at least 0.1π before it falls back. The shifts are found with the crystal's spectrum smoothed over about 0.2% of its highest frequency, so a resonance that needs a sharper feature of that spectrum, such as a flat band's edge, isn't counted. In 200 tests on coarser grids of frequencies and wavevectors, 96% gave the same result within 3%. In the others the lowest resonance moved by up to 60%, or was found on only one grid.", "The pure crystal was relaxed in each method, at 0 K and with no thermal expansion. HSE06's was relaxed in r²SCAN with the hybrid's change in the forces and stress added, as found in a supercell of 64 atoms.", "Its harmonic force constants come from moving each atom by ±0.02 Å, in r²SCAN in a supercell of 216 atoms. HSE06's and PBEsol's are those, plus the method's own difference from r²SCAN in 64 atoms. Each supercell has one k-point, away from Γ, and a cutoff of 420 eV. The dipoles' long-range part has VASP's Born charges in PBEsol, and the electronic permittivity in r²SCAN from our DFT code. It's multiplied by 0.99 in HSE06 and 0.89 in PBEsol, as fitted to their distant force constants.", "Its third- and fourth-order constants were fitted to the forces in small, randomly shaken supercells, in r²SCAN and in PBEsol. HSE06 has no fit of its own. It takes r²SCAN's, with the third order multiplied by 1.01, the ratio of the two methods' cubic forces in one shaken supercell.", "The conductivity is the lattice's alone, with three-phonon, four-phonon and natural isotope scattering, and is a mean over directions unless one is named. Relaxation times were summed over a mesh of 29,791 wavevectors, except in the three lowest branches, which our own script summed over 6,000 distinct ones that crowd towards Γ. There the three- and four-phonon rates are interpolated, with the three-phonon ones near Γ calculated on meshes two and four times as fine. For longer waves than were calculated, both are taken to fall as the square of the frequency. What the full solution of the Boltzmann equation adds to the relaxation times' result was taken from a mesh of 9,261 wavevectors, and the tunnelling between branches was added."], "known_error": "This method missed our pass mark against measurements at 300 K. For 11 impurities that give few free carriers, r²SCAN's added thermal resistivity is typically off by a factor of 1.6, either way, where the mark was 1.5. The worst three are off by 2.5 to 3, and the conductivity itself typically by 22%. Of 21 pairs of their samples that differ clearly, 15 are in the right order. A twelfth impurity gave no result. It's much worse for dopants that give free carriers. For five in Si, 3C-SiC and GaN, the measured added resistivity is typically four times r²SCAN's, and can be far more, probably because the carriers' own scattering is left out. So these values aren't those of a crystal with that many free carriers. The change in the force constants is cut off beyond the nearest atoms, in every method alike. Against r²SCAN's own forces for a frozen sound wave, on ten dopants, that put the bonds' part of the scattering off by about 10% in the middle of the acoustic band, and by a typical factor of 1.5 (2.7 at worst) at the lowest frequencies tested, either way. Against published calculations of 12 defects, r²SCAN's added resistivity is within 40% for nine. For three shallow dopants it's about two to four times smaller than theirs, which we haven't explained."}, "results": {"r²SCAN": {"mean_conductivity_at_300_K_without_free_carriers_W_per_m_K": {"pure": 99.9, "1e17 per cm³": 99.1, "1e18 per cm³": 92.6, "1e19 per cm³": 64.2, "1e20 per cm³": 25.6, "1e21 per cm³": 7.82}, "defects_per_cm3_that_lower_it_by": {"a tenth": 1.5e+18, "half": 2.2e+19}, "with_1e20_defects_per_cm3": {"fall_at_300_K_percent": 74, "added_thermal_resistivity_at_300_K_m_K_per_kW": 29, "conductivity_at_300_K_with_part_of_the_scattering_W_per_m_K": {"the change of mass alone": 32.6, "the change of the bonds alone": 44.2}, "other_conductivities_W_per_m_K": {"at 200 K": {"pure": 173, "with_defects": 33.4}, "at 400 K": {"pure": 68.4, "with_defects": 21.3}, "at 600 K": {"pure": 39.9, "with_defects": 16.1}, "with boundaries that limit free paths to 20 nm, at 300 K": {"pure": 9.52, "with_defects": 6.21}, "with boundaries that limit free paths to 100 nm, at 300 K": {"pure": 27.6, "with_defects": 11.4}, "with boundaries that limit free paths to 1000 nm, at 300 K": {"pure": 68.7, "with_defects": 17.3}}, "below_which_half_of_the_heat_is_carried_by_relaxation_times_at_300_K": {"frequency_THz": {"pure": 2.5}, "free_path_nm": {"pure": 350}}, "mean_scattering_rates_of_phonons_at_300_K_per_ns": {"0.5 THz": {"by_the_defects": 0.1, "by_their_mass_alone": 0.073, "by_their_bonds_alone": 0.029, "in_the_pure_crystal": 1.0}, "1 THz": {"by_the_defects": 2.3, "by_their_mass_alone": 1.8, "by_their_bonds_alone": 0.51, "in_the_pure_crystal": 3.3}, "1.5 THz": {"by_the_defects": 29, "by_their_mass_alone": 26, "by_their_bonds_alone": 3.1, "in_the_pure_crystal": 4.8}, "2 THz": {"by_the_defects": 210, "by_their_mass_alone": 200, "by_their_bonds_alone": 13, "in_the_pure_crystal": 7.1}, "3 THz": {"by_the_defects": 85, "by_their_mass_alone": 47, "by_their_bonds_alone": 47, "in_the_pure_crystal": 18}, "4 THz": {"by_the_defects": 81, "by_their_mass_alone": 42, "by_their_bonds_alone": 59, "in_the_pure_crystal": 54}}}, "lowest_resonance": {"frequency_THz": 2.1}, "the_guest's_neighbours": [{"to": "4 As", "distance_Å": 2.48, "stretching_constant_eV_per_Å2": 10.1}], "Al's_neighbours_in_the_pure_crystal": [{"to": "4 As", "distance_Å": 2.46, "stretching_constant_eV_per_Å2": 5.8}], "principal_stiffnesses_against_moving_that_atom_alone_eV_per_Å2": {"Ta": [17.6, 17.6, 17.6], "Al in the pure crystal": [10.1, 10.1, 10.1]}}, "HSE06": {"mean_conductivity_at_300_K_without_free_carriers_W_per_m_K": {"pure": 99.6, "1e17 per cm³": 98.7, "1e18 per cm³": 91.9, "1e19 per cm³": 63.1, "1e20 per cm³": 24.7, "1e21 per cm³": 7.5}, "defects_per_cm3_that_lower_it_by": {"a tenth": 1.4e+18, "half": 2.1e+19}, "with_1e20_defects_per_cm3": {"fall_at_300_K_percent": 75, "added_thermal_resistivity_at_300_K_m_K_per_kW": 30, "conductivity_at_300_K_with_part_of_the_scattering_W_per_m_K": {"the change of mass alone": 32.5, "the change of the bonds alone": 41.5}, "other_conductivities_W_per_m_K": {"at 200 K": {"pure": 173, "with_defects": 32.2}, "at 400 K": {"pure": 68.3, "with_defects": 20.7}, "at 600 K": {"pure": 40.2, "with_defects": 15.8}, "with boundaries that limit free paths to 20 nm, at 300 K": {"pure": 9.58, "with_defects": 6.12}, "with boundaries that limit free paths to 100 nm, at 300 K": {"pure": 27.6, "with_defects": 11.1}, "with boundaries that limit free paths to 1000 nm, at 300 K": {"pure": 68.2, "with_defects": 16.8}}, "below_which_half_of_the_heat_is_carried_by_relaxation_times_at_300_K": {"frequency_THz": {"pure": 2.5}, "free_path_nm": {"pure": 360}}, "mean_scattering_rates_of_phonons_at_300_K_per_ns": {"0.5 THz": {"by_the_defects": 0.11, "by_their_mass_alone": 0.073, "by_their_bonds_alone": 0.034, "in_the_pure_crystal": 1.1}, "1 THz": {"by_the_defects": 2.5, "by_their_mass_alone": 1.9, "by_their_bonds_alone": 0.61, "in_the_pure_crystal": 3.3}, "1.5 THz": {"by_the_defects": 34, "by_their_mass_alone": 28, "by_their_bonds_alone": 3.8, "in_the_pure_crystal": 4.5}, "2 THz": {"by_the_defects": 210, "by_their_mass_alone": 200, "by_their_bonds_alone": 16, "in_the_pure_crystal": 7.2}, "3 THz": {"by_the_defects": 89, "by_their_mass_alone": 45, "by_their_bonds_alone": 56, "in_the_pure_crystal": 19}, "4 THz": {"by_the_defects": 84, "by_their_mass_alone": 41, "by_their_bonds_alone": 63, "in_the_pure_crystal": 46}}}, "lowest_resonance": {"frequency_THz": 2.0}, "the_guest's_neighbours": [{"to": "4 As", "distance_Å": 2.48, "stretching_constant_eV_per_Å2": 10.2}], "Al's_neighbours_in_the_pure_crystal": [{"to": "4 As", "distance_Å": 2.46, "stretching_constant_eV_per_Å2": 5.9}], "principal_stiffnesses_against_moving_that_atom_alone_eV_per_Å2": {"Ta": [17.7, 17.7, 17.7], "Al in the pure crystal": [10.2, 10.2, 10.2]}}, "PBEsol": {"mean_conductivity_at_300_K_without_free_carriers_W_per_m_K": {"pure": 70.6, "1e17 per cm³": 70.1, "1e18 per cm³": 65.8, "1e19 per cm³": 47.8, "1e20 per cm³": 21.1, "1e21 per cm³": 6.74}, "defects_per_cm3_that_lower_it_by": {"a tenth": 1.6e+18, "half": 2.8e+19}, "with_1e20_defects_per_cm3": {"fall_at_300_K_percent": 70, "added_thermal_resistivity_at_300_K_m_K_per_kW": 33, "conductivity_at_300_K_with_part_of_the_scattering_W_per_m_K": {"the change of mass alone": 27.7, "the change of the bonds alone": 32.5}, "other_conductivities_W_per_m_K": {"at 200 K": {"pure": 122, "with_defects": 27.9}, "at 400 K": {"pure": 48.3, "with_defects": 17.3}, "at 600 K": {"pure": 28.2, "with_defects": 12.8}, "with boundaries that limit free paths to 20 nm, at 300 K": {"pure": 8.2, "with_defects": 5.31}, "with boundaries that limit free paths to 100 nm, at 300 K": {"pure": 21.5, "with_defects": 9.38}, "with boundaries that limit free paths to 1000 nm, at 300 K": {"pure": 47.8, "with_defects": 14.2}}, "below_which_half_of_the_heat_is_carried_by_relaxation_times_at_300_K": {"frequency_THz": {"pure": 2.1}, "free_path_nm": {"pure": 310}}, "mean_scattering_rates_of_phonons_at_300_K_per_ns": {"0.5 THz": {"by_the_defects": 0.15, "by_their_mass_alone": 0.094, "by_their_bonds_alone": 0.055, "in_the_pure_crystal": 1.4}, "1 THz": {"by_the_defects": 3.8, "by_their_mass_alone": 2.7, "by_their_bonds_alone": 1.0, "in_the_pure_crystal": 3.4}, "1.5 THz": {"by_the_defects": 75, "by_their_mass_alone": 61, "by_their_bonds_alone": 7.4, "in_the_pure_crystal": 5.1}, "2 THz": {"by_the_defects": 150, "by_their_mass_alone": 110, "by_their_bonds_alone": 45, "in_the_pure_crystal": 14}, "3 THz": {"by_the_defects": 82, "by_their_mass_alone": 34, "by_their_bonds_alone": 66, "in_the_pure_crystal": 35}, "4 THz": {"by_the_defects": 73, "by_their_mass_alone": 32, "by_their_bonds_alone": 62, "in_the_pure_crystal": 43}}}, "lowest_resonance": {"frequency_THz": 1.8}, "the_guest's_neighbours": [{"to": "4 As", "distance_Å": 2.47, "stretching_constant_eV_per_Å2": 10.1}], "Al's_neighbours_in_the_pure_crystal": [{"to": "4 As", "distance_Å": 2.46, "stretching_constant_eV_per_Å2": 5.8}], "principal_stiffnesses_against_moving_that_atom_alone_eV_per_Å2": {"Ta": [17.1, 17.1, 17.1], "Al in the pure crystal": [9.6, 9.6, 9.6]}}}, "agreement": "At 300 K, 1e20 of these defects per cm³ lower the mean conductivity by 74% in r²SCAN, 75% in HSE06 and 70% in PBEsol. So the methods agree closely on the added resistivity, whose largest value is 1.15 times the smallest. Beside that of the Al that it replaces, the guest's mean stiffness is 75% higher in r²SCAN, 74% higher in HSE06 and 78% higher in PBEsol. In r²SCAN the change of mass alone scatters more than that of the bonds; in HSE06 and PBEsol the changes of mass and of the bonds scatter about equally. The lowest resonance is at 2.1 THz in r²SCAN, 2.0 THz in HSE06 and 1.8 THz in PBEsol.", "structure": {"host": {"cell_in_Å": {"r²SCAN": {"a": 5.677}, "HSE06": {"a": 5.676}, "PBEsol": {"a": 5.682}}, "sites_in_r²SCAN": [["Al", "4a", 0.0, 0.0, 0.0], ["As", "4c", 0.25, 0.25, 0.25]], "starting_structure": "a measured one from the Crystallography Open Database"}, "the_guest's_place_in_r²SCAN_as_fractions_of_the_cell": [0.001, 0.001, 0.999], "nearby_atoms_in_r²SCAN_in_Å_from_the_guest_with_x_along_a_and_y_in_the_plane_of_a_and_b": [["Ta", 0.0, 0.0, 0.0], ["As", 1.43, 1.43, 1.44], ["As", -1.43, -1.43, 1.43], ["As", -1.44, 1.43, -1.43], ["As", 1.43, -1.44, -1.43], ["Al", 2.88, 2.88, -0.04], ["Al", 0.04, 2.88, -2.88], ["Al", 2.88, 0.04, -2.88], ["Al", -2.89, -2.89, -0.04], ["Al", -2.89, -0.06, -2.88], ["Al", 2.88, -0.06, 2.89], ["Al", 0.04, -2.89, 2.89], ["Al", 2.88, -2.89, 0.06], ["Al", -0.06, -2.89, -2.88], ["Al", -2.89, 2.88, 0.06], ["Al", -2.89, 0.04, 2.89], ["Al", -0.06, 2.88, 2.89]]}, "notes": {"on all the methods": ["These values are for this defect alone, spread at random, with no clusters or precipitates. The higher concentrations may be far more than the crystal can dissolve.", "A charged defect comes with free carriers or with other defects that balance its charge, and their own scattering is left out, as is any heat that carriers conduct. For a shallow dopant, the free carriers can scatter more than the dopant does.", "The charge's pull on the ions is included only within the supercell. In 16 tests in r²SCAN, carrying it on to 11 Å by Coulomb's law typically raised the added resistivity by about 10% (from −4 to +21%), so it's probably a little low here, unless other charges screen that pull. The rates at the lowest frequencies typically rose by half, and at most nearly threefold, while some others fell. In 56 more tests it moved the lowest resonance by over 10% in about a tenth, and at most by a factor of two.", "Spin–orbit coupling is left out.", "In r²SCAN, the added resistivity at 1e20 per cm³ changes by 1.4% without the finest mesh of wavevectors, by relaxation times, and by 3.2% if the second neighbours' own force constants come from the strain alone.", "In the small supercell, one k-point leaves a force of up to 0.11 eV/Å in r²SCAN on the structure that was relaxed with several. So the defect feels its periodic images strongly there, and the other methods' differences from r²SCAN are less sure.", "The pure crystal's own force constants and scattering rates were calculated once beforehand, in 100 core-hours, which the runs below leave out.", "VASP prints its BRMIX warning once in a charged cell's first, rough run, since that starts from neutral atoms' density. That one is harmless."]}, "run_times": ["r²SCAN relaxation in VASP, 2 runs (64 to 216 atoms): 408 to 970 s each on 32 vCPUs (AMD EPYC, Intel Xeon).", "r²SCAN relaxation in VASP (64 atoms): 66 s on 16 vCPUs (AMD EPYC).", "r²SCAN force constants in VASP (64 atoms): 603 s on 16 vCPUs (AMD EPYC).", "the change in the force constants, and the supercell's stability, 4 runs: 2 s each on 4 vCPUs (AMD EPYC, Intel Xeon).", "r²SCAN force constants in VASP, 2 runs (216 atoms): 1,134 to 2,338 s each on 32 vCPUs (AMD EPYC).", "the T-matrix, and the Boltzmann equation in phono3py, 3 runs: 287 to 418 s each on 16 vCPUs (AMD EPYC, Intel Xeon).", "the scattering's phase shifts, for any resonances, 3 runs: 97 to 100 s each on 16 vCPUs (AMD EPYC).", "HSE06 relaxation in VASP (64 atoms): 266 s on 16 vCPUs (AMD EPYC).", "HSE06 force constants in VASP (64 atoms): 1,354 s on 16 vCPUs (AMD EPYC).", "PBEsol relaxation in VASP (64 atoms): 76 s on 16 vCPUs (AMD EPYC).", "PBEsol force constants in VASP (64 atoms): 245 s on 16 vCPUs (AMD EPYC)."]}